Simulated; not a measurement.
{"material": "amorphous SiO₂/largely crystalline HfO₂ with an oxide layer of 75% U and 25% Yb", "family": "dipole layers between amorphous silica and largely crystalline hafnia", "design": {"dopant": "U", "codopant": "Yb", "share": 25}, "added_cations_1e14_per_cm2": {"U": 5.44, "Yb": 1.81}, "method": "Learned potentials made this structure. NEP89 quenched the two films, and PET-MAD relaxed them, and then, with every mass set to 25 u, melted the middle of the stack at 5000 K, held it at 3200 K for 4.5 ps, cooled it to 1400 K in 9 ps and then to 100 K, and relaxed it. r²SCAN in VASP at 420 eV (PAW, Γ point, dipole correction) then relaxed it for up to 12 steps, towards 0.12 eV/Å. Atoms tagged 0 stayed where the potentials put them, and those tagged 2 moved as one body. A threshold shift is the vacuum step of a blank, which is the same stack with a layer of HfO₂, less this stack's. The learned potential is poor for open 4f shells, so it melted Lu in place of Yb, and only the DFT relaxation tells the two apart. There Yb is trivalent, with its 4f electrons held in the core, so their levels are left out of the gap. Our DFT code has no PAW file of Eu, Gd or Yb with 4f in the core, so VASP calculated these cells. The undoped ones are our DFT code's.", "check_against_measurements": "This method missed its check: for six elements, differences between mean shifts were 0.32 V off, where 0.25 was allowed and predicting no change gives 0.44. That supports a large change's direction, and not its size. The other quantities are unchecked. No measured shift was compared for U. No measured shift was compared for Yb.", "limits": "There is no silicon channel, gate metal or fixed charge, and the layer was put at the interface by hand. The potentials have no explicit long-range electrostatics. PET-MAD's energies favour large dipoles more than r²SCAN's do, so it probably exaggerates differences between layers. The slab's free faces can set its gap. The melt's height is fixed by an assumed volume for each oxide, which the added thickness mostly repeats.", "note": "This is one small glass. Its step scatters from glass to glass by 0.6 to 1.2 V, depending on the layer, so only the mean of many is a prediction. A state's shares are of its weight inside VASP's PAW spheres, and another division would give other shares.", "zero_of_the_shifts": "The blank only adds HfO₂ to HfO₂, which should shift nothing, yet its vacuum step lies 0.26 ± 0.05 V from that of the stack with no layer, for an unknown cause. So the zero of these shifts is unsure by about that much, and those from the blank were mostly more negative than the measured ones. This layer's mean shift is negative from the blank and positive from the stack with no layer, so the calculation doesn't show which way it moves a threshold.", "threshold_shift_of_all_cells_V": {"mean": -0.079, "standard_error": 0.065, "cells": 127, "mean_from_the_stack_with_no_layer": 0.186}, "r2SCAN": {"vacuum_step_hafnia_less_silica_eV": -1.963, "slab_gap_eV": 2.105, "highest_filled_state_shares": {"O": 0.79, "Si": 0.0, "Hf": 0.04, "U": 0.15, "Yb": 0.01}, "lowest_empty_state_shares": {"O": 0.02, "Si": 0.0, "Hf": 0.0, "U": 0.98, "Yb": 0.0}, "threshold_shift_V": 0.936, "largest_force_left_eV_per_angstrom": 0.122, "dopants": {"U": {"effective_coordination_number": 4.29, "oxygen_bond_angstrom": 2.01, "share_of_its_oxygens_on_Si": 0.12, "share_of_its_oxygens_on_Hf": 0.36}, "Yb": {"effective_coordination_number": 6.03, "oxygen_bond_angstrom": 2.246, "share_of_its_oxygens_on_Si": 0.1, "share_of_its_oxygens_on_Hf": 0.5}}, "Si_O_Si_bridges": 46, "oxygens_on_one_Si": 4, "O_O_bonds": 0}, "structure_from_the_learned_potentials": {"cell_angstrom": [10.5, 10.5, 30.0], "elements": "O Si O Si O O O O O O Si O Si O O O O Si O Si O O O Si O O Si O O O O Si Si Si O O Si O Si O O O O O O O Si Si Si O Si O Si Si O Si O O O O Si O Si Si O O O O O O Si O O Hf O O O O O O O Hf O O Hf O O Hf Hf Hf Hf O O O O O Hf O O O O O Hf O Hf Hf Hf O Hf O Hf Hf O O O Hf O Hf Hf O O O O Hf O O O O O O Hf O O Hf O O Hf O O Hf Hf O O O O O O O U O O O O Yb O O O O U O O U Yb O O O U O O O O U U", "tags": "10001100010110110101101110011001111100011100111000100111100001000000010011211212221112221112221121211221212112211211211221221222211222112112221111111111111111111111111111111", "positions_angstrom": [[1.148, 2.894, 10.355], [8.499, 0.38, 6.385], [6.005, 5.307, 7.977], [9.253, 5.872, 6.92], [7.09, 2.089, 11.982], [6.98, 3.74, 9.866], [2.183, 1.842, 8.165], [8.112, 10.235, 7.828], [0.698, 2.908, 6.245], [6.205, 8.994, 9.22], [9.8, 2.844, 7.092], [9.822, 6.03, 10.576], [0.978, 1.741, 9.256], [5.594, 0.103, 7.358], [0.44, 4.402, 12.329], [9.006, 0.591, 10.921], [1.512, 9.627, 7.834], [6.445, 8.496, 10.737], [10.091, 1.973, 8.429], [9.093, 7.254, 9.806], [5.074, 7.936, 11.341], [7.318, 10.379, 5.373], [6.699, 1.006, 9.679], [4.095, 4.479, 11.276], [9.758, 0.65, 14.486], [7.854, 5.862, 6.087], [1.434, 7.113, 6.07], [0.279, 9.897, 12.38], [8.437, 2.604, 17.652], [1.994, 0.681, 5.805], [9.397, 4.352, 7.458], [0.575, 0.52, 13.54], [10.258, 10.053, 10.855], [1.415, 3.19, 11.922], [4.633, 4.776, 14.64], [8.375, 7.656, 20.656], [5.011, 2.874, 6.17], [5.503, 6.865, 5.869], [4.252, 7.87, 5.877], [7.63, 7.392, 10.548], [2.62, 8.117, 12.441], [0.911, 0.334, 10.036], [9.069, 6.907, 8.183], [4.816, 9.271, 5.161], [9.88, 8.656, 10.116], [2.875, 8.213, 9.791], [6.98, 3.662, 11.495], [2.5, 8.381, 8.226], [2.096, 2.129, 6.561], [8.59, 2.023, 6.362], [3.477, 7.586, 11.199], [5.71, 4.23, 5.589], [5.738, 3.947, 8.853], [9.646, 5.33, 12.039], [8.277, 4.435, 12.035], [7.418, 0.751, 11.124], [9.591, 6.419, 13.222], [1.685, 7.072, 7.69], [0.053, 6.23, 5.952], [9.991, 10.393, 6.079], [1.025, 9.971, 6.304], [3.477, 5.962, 11.187], [6.66, 10.376, 8.54], [6.28, 5.552, 6.376], [3.852, 8.416, 7.344], [5.303, 1.534, 5.288], [3.381, 3.003, 6.136], [5.571, 2.79, 7.714], [1.128, 8.597, 5.476], [1.037, 1.93, 12.868], [5.718, 0.02, 5.735], [2.946, 6.941, 5.385], [2.92, 2.846, 18.984], [1.24, 9.526, 19.266], [6.413, 9.226, 23.019], [0.81, 7.662, 20.099], [0.354, 1.752, 16.531], [6.411, 3.979, 23.02], [8.114, 5.232, 21.23], [8.164, 3.653, 24.831], [8.163, 8.904, 24.832], [4.661, 5.093, 23.314], [1.139, 2.676, 21.184], [1.155, 5.386, 21.256], [9.923, 6.252, 20.638], [9.912, 9.227, 23.015], [1.17, 1.211, 24.778], [8.162, 10.342, 23.305], [4.692, 9.592, 19.246], [2.798, 1.693, 20.675], [8.04, 3.988, 18.927], [9.915, 1.252, 22.824], [4.664, 1.211, 24.778], [2.909, 3.98, 23.021], [2.995, 3.559, 12.035], [7.11, 6.515, 14.666], [4.663, 10.341, 23.306], [2.066, 3.753, 16.406], [1.16, 3.651, 24.839], [0.57, 1.13, 19.037], [3.192, 8.375, 19.773], [6.412, 6.503, 22.829], [2.912, 7.757, 24.41], [2.601, 7.361, 16.968], [2.912, 2.504, 24.406], [6.302, 1.289, 17.26], [9.912, 2.506, 24.406], [4.121, 8.538, 14.745], [2.641, 6.63, 20.648], [1.158, 8.904, 24.833], [1.162, 5.092, 23.313], [10.119, 1.591, 20.731], [3.935, 1.511, 16.829], [2.915, 1.257, 22.818], [6.356, 5.182, 19.292], [4.468, 4.184, 19.313], [4.658, 3.651, 24.834], [6.553, 6.5, 20.736], [6.332, 1.666, 20.705], [9.915, 3.976, 23.02], [8.155, 1.214, 24.776], [4.504, 4.586, 17.285], [1.168, 6.464, 24.782], [1.161, 10.343, 23.305], [4.77, 0.148, 21.065], [2.917, 6.507, 22.826], [2.911, 9.231, 23.024], [9.912, 6.503, 22.829], [8.164, 6.463, 24.784], [8.308, 0.061, 21.149], [8.014, 9.316, 19.655], [6.41, 1.254, 22.82], [4.663, 8.901, 24.832], [6.413, 7.755, 24.41], [6.134, 8.208, 19.683], [8.247, 2.577, 20.465], [9.912, 7.759, 24.408], [7.893, 0.303, 16.602], [9.678, 9.36, 18.632], [6.41, 2.506, 24.404], [8.164, 5.093, 23.311], [4.662, 6.46, 24.788], [5.304, 9.865, 17.281], [6.572, 0.291, 19.208], [5.998, 2.691, 18.82], [4.377, 4.015, 9.731], [1.42, 9.849, 17.231], [1.136, 10.48, 21.159], [6.23, 8.48, 15.659], [6.885, 9.798, 11.636], [4.612, 2.788, 20.951], [0.323, 8.248, 14.966], [8.821, 4.295, 14.867], [8.757, 2.274, 15.599], [5.567, 4.311, 12.002], [5.572, 7.097, 16.675], [2.303, 6.268, 14.733], [2.993, 0.3, 19.108], [2.094, 1.529, 17.206], [6.675, 9.685, 14.439], [8.452, 8.049, 16.23], [2.232, 8.327, 14.594], [9.823, 9.767, 16.366], [4.573, 5.661, 21.059], [1.813, 10.462, 14.453], [0.154, 5.864, 16.406], [2.427, 5.549, 16.732], [2.875, 5.533, 19.028], [9.615, 5.161, 19.041], [7.464, 5.061, 16.962], [6.521, 2.616, 15.747], [6.017, 4.799, 15.769], [9.111, 6.231, 15.294]]}, "structure_after_r2SCAN": {"cell_angstrom": [10.5, 10.5, 30.0], "elements": "O Si O Si O O O O O O Si O Si O O O O Si O Si O O O Si O O Si O O O O Si Si Si O O Si O Si O O O O O O O Si Si Si O Si O Si Si O Si O O O O Si O Si Si O O O O O O Si O O Hf O O O O O O O Hf O O Hf O O Hf Hf Hf Hf O O O O O Hf O O O O O Hf O Hf Hf Hf O Hf O Hf Hf O O O Hf O Hf Hf O O O O Hf O O O O O O Hf O O Hf O O Hf O O Hf Hf O O O O O O O U O O O O Yb O O O O U O O U Yb O O O U O O O O U U", "tags": "10001100010110110101101110011001111100011100111000100111100001000000010011211212221112221112221121211221212112211211211221221222211222112112221111111111111111111111111111111", "positions_angstrom": [[1.163, 2.911, 10.329], [8.499, 0.38, 6.385], [6.005, 5.307, 7.977], [9.253, 5.872, 6.92], [7.135, 2.084, 11.974], [6.986, 3.758, 9.871], [2.183, 1.842, 8.165], [8.112, 10.235, 7.828], [0.698, 2.908, 6.245], [6.221, 8.988, 9.212], [9.8, 2.844, 7.092], [9.828, 6.026, 10.59], [0.981, 1.746, 9.245], [5.594, 0.103, 7.358], [0.462, 4.387, 12.307], [9.037, 0.564, 10.925], [1.512, 9.627, 7.834], [6.469, 8.494, 10.724], [10.091, 1.973, 8.429], [9.107, 7.245, 9.8], [5.099, 7.934, 11.322], [7.318, 10.379, 5.373], [6.713, 1.013, 9.675], [4.119, 4.47, 11.288], [9.883, 0.598, 14.401], [7.854, 5.862, 6.087], [1.434, 7.113, 6.07], [0.364, 9.84, 12.32], [8.44, 2.306, 17.564], [1.994, 0.681, 5.805], [9.397, 4.352, 7.458], [0.694, 0.467, 13.453], [10.291, 10.032, 10.818], [1.443, 3.187, 11.889], [4.615, 5.183, 14.831], [8.592, 7.456, 20.268], [5.011, 2.874, 6.17], [5.503, 6.865, 5.869], [4.252, 7.87, 5.877], [7.656, 7.394, 10.559], [2.702, 8.116, 12.461], [0.934, 0.338, 10.017], [9.069, 6.907, 8.183], [4.816, 9.271, 5.161], [9.908, 8.643, 10.078], [2.876, 8.195, 9.796], [7.001, 3.655, 11.495], [2.5, 8.381, 8.226], [2.096, 2.129, 6.561], [8.59, 2.023, 6.362], [3.517, 7.576, 11.178], [5.71, 4.23, 5.589], [5.738, 3.947, 8.853], [9.665, 5.31, 12.041], [8.284, 4.429, 12.078], [7.447, 0.745, 11.105], [9.614, 6.389, 13.252], [1.685, 7.072, 7.69], [0.053, 6.23, 5.952], [9.991, 10.393, 6.079], [1.025, 9.971, 6.304], [3.516, 5.957, 11.209], [6.66, 10.376, 8.54], [6.28, 5.552, 6.376], [3.852, 8.416, 7.344], [5.303, 1.534, 5.288], [3.381, 3.003, 6.136], [5.571, 2.79, 7.714], [1.128, 8.597, 5.476], [1.098, 1.896, 12.801], [5.718, 0.02, 5.735], [2.946, 6.941, 5.385], [3.065, 2.757, 18.834], [1.481, 9.362, 19.1], [6.599, 9.09, 22.804], [1.002, 7.474, 19.826], [0.462, 1.594, 16.448], [6.596, 3.843, 22.805], [8.298, 5.103, 21.032], [8.349, 3.517, 24.616], [8.349, 8.768, 24.617], [4.847, 4.957, 23.099], [1.256, 2.54, 21.048], [1.368, 5.259, 21.049], [10.124, 6.055, 20.413], [10.098, 9.091, 22.8], [1.355, 1.075, 24.564], [8.347, 10.206, 23.09], [4.89, 9.461, 19.059], [2.896, 1.573, 20.499], [8.173, 3.813, 18.792], [10.101, 1.116, 22.609], [4.849, 1.075, 24.563], [3.095, 3.844, 22.806], [3.019, 3.547, 12.037], [7.302, 6.303, 14.692], [4.849, 10.205, 23.091], [2.246, 3.612, 16.204], [1.346, 3.515, 24.624], [0.909, 1.104, 18.894], [3.366, 8.257, 19.584], [6.598, 6.367, 22.614], [3.097, 7.621, 24.195], [2.968, 7.252, 16.722], [3.097, 2.368, 24.191], [6.532, 1.229, 17.098], [10.098, 2.37, 24.192], [4.351, 8.433, 14.675], [2.831, 6.494, 20.423], [1.344, 8.768, 24.618], [1.348, 4.956, 23.098], [10.269, 1.442, 20.548], [4.109, 1.404, 16.684], [3.1, 1.121, 22.603], [6.546, 5.058, 19.103], [4.656, 4.045, 19.209], [4.844, 3.515, 24.619], [6.758, 6.379, 20.531], [6.458, 1.514, 20.535], [10.101, 3.84, 22.805], [8.341, 1.078, 24.561], [4.758, 4.365, 17.177], [1.354, 6.328, 24.567], [1.347, 10.207, 23.09], [4.988, -0.015, 20.888], [3.102, 6.371, 22.611], [3.096, 9.095, 22.809], [10.098, 6.367, 22.614], [8.35, 6.327, 24.569], [8.508, -0.131, 20.962], [8.202, 9.201, 19.442], [6.596, 1.118, 22.605], [4.849, 8.765, 24.617], [6.599, 7.619, 24.196], [6.305, 8.109, 19.576], [8.396, 2.404, 20.328], [10.098, 7.623, 24.193], [8.007, 0.111, 16.391], [9.911, 9.395, 18.516], [6.596, 2.37, 24.189], [8.35, 4.957, 23.096], [4.848, 6.324, 24.573], [5.512, 9.75, 17.11], [6.755, 0.17, 19.023], [6.146, 2.571, 18.718], [4.389, 4.005, 9.748], [1.667, 9.721, 17.089], [1.312, 10.347, 20.952], [6.454, 8.374, 15.589], [6.898, 9.801, 11.612], [4.74, 2.638, 20.799], [0.485, 8.185, 14.964], [9.569, 4.24, 14.915], [8.998, 2.239, 15.516], [5.583, 4.281, 12.033], [5.885, 7.01, 16.742], [2.242, 6.224, 14.573], [3.219, 0.183, 18.962], [2.265, 1.457, 17.132], [6.923, 9.431, 14.235], [8.702, 7.9, 16.212], [2.422, 8.29, 14.565], [10.033, 9.731, 16.255], [4.764, 5.515, 20.866], [1.946, 10.419, 14.365], [0.483, 5.878, 16.606], [2.68, 5.42, 16.489], [3.12, 5.423, 18.804], [9.85, 4.795, 18.946], [7.839, 4.867, 16.82], [6.733, 2.621, 15.599], [6.189, 4.805, 15.751], [9.466, 6.156, 15.338]]}, "run_times": ["melt and quench of 2 cells with the learned potential PET-MAD, 64 runs (173 atoms): 2,969 to 5,810 s each on 4 vCPUs (AMD EPYC, Intel Xeon).", "r²SCAN relaxation in VASP, 127 runs (173 atoms): 1,730 to 6,597 s each on 16 vCPUs (AMD EPYC, Intel Xeon).", "HSE06 single point in VASP, 4 runs (173 atoms): 1,782 to 3,195 s each on 16 vCPUs (AMD EPYC, Intel Xeon).", "r²SCAN relaxation in VASP, with no result as it passed its time limit: 24,004 s on 16 vCPUs (Intel Xeon)."]}